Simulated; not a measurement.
{"formula": "MgNbF6", "space_group": "C2/m", "property": "orbital make-up of the electronic states", "method": {"name": "r²SCAN, with Löwdin's projections of the states", "program": "our DFT code", "known_error": "In our tests on 61 crystals, our DFT code and VASP agreed within 0.05 eV on a centre and 1 point on a share nine times in ten, but another choice of orbitals often changes a share by 10 to 60% of itself, and typically moves a centre by 0.1 eV, or by 0.3 for an early metal's d and 0.7 for a metal's p."}, "notes": ["Our DFT code projects the states on free atoms' orbitals, made orthogonal by Löwdin's method, and our own script averages over energy, so counts and shares are approximate.", "A shell's centre is the mean energy of the middle 80% of its filled states, over all its element's atoms, and its marks are the means around their 10% and 90% points. Its count includes its share of the bonds, so a formally empty shell has one too.", "What a shell has below the lowest energy that is counted, as in the 2s bands of N, O and F, is left out, so its count can be short.", "Energies are from the valence-band top, and states are counted down to −12 eV. A shell may have gaps between its marks, so its centre is a mean and needn't be a level. Weight in a distant band can pull a mark far out, and the centre too.", "The shares of the highest filled and the lowest empty state are means over any states that are degenerate with them. Those within 0.3 eV can differ, since a flatter band nearby can outweigh that state.", "The rest of the states lies in shells that aren't named, such as most elements' outer s, or in no orbital, as between the atoms. Most metals' empty p shells aren't projected on, so their neighbours' counts and shares take in part of that weight.", "The remaining notes are on the crystal's structure and ground state.", "r²SCAN can choose the wrong magnetic order, or give one to a crystal that really has none."], "caution": "The crystal's structure or ground state is in some doubt; see the notes after the results.", "structure": {"cell": {"a": 9.07, "b": 5.698, "c": 5.331, "beta": 122.88}, "sites": [["Mg", "2a", 0, 0, 0], ["Nb", "2d", 0, 0.5, 0.5], ["F", "4i", 0.252, 0, 0.1492], ["F", "8j", 0.0427, 0.2465, 0.2945]], "relaxed_in": "r²SCAN", "starting_structure": "a calculated one, made by putting other elements into a structure from the Materials Project or the Crystallography Open Database and relaxing it with the learned potential PET-OMat"}, "values": {"filled_shells": {"Nb 4d": {"electrons_per_atom": 2.5, "centre_eV": -5.71, "lower_mark_eV": -8.8, "upper_mark_eV": 0.0}, "F 2p": {"electrons_per_atom": 5.6, "centre_eV": -6.7, "lower_mark_eV": -8.4, "upper_mark_eV": -5.6}}, "shares_within_0.3_eV_of_the_valence_band_top_percent": {"Nb 4d": 75, "F 2p": 20, "the rest": 5}, "shares_within_0.3_eV_of_the_conduction_band_bottom_percent": {"Nb 4d": 76, "F 2p": 18, "the rest": 5}, "shares_of_the_highest_filled_state_percent": {"Nb 4d": 76, "F 2p": 20, "the rest": 4}, "shares_of_the_lowest_empty_state_percent": {"Nb 4d": 71, "F 2p": 18, "the rest": 10}, "other_spins_edge_below_the_valence_band_top_eV": 5.38, "other_spins_edge_above_the_conduction_band_bottom_eV": 0.48, "top_and_bottom_have_opposite_spins": false}, "ground_state": {"method": "r²SCAN", "program": "our DFT code", "energy_above_hull_meV_per_atom": 11, "magnetic_order": "ferromagnetic", "kind_of_order_is_decided_in_this_method": false}, "notes_on_the_results": {"notes": ["The remaining notes are on the crystal's structure and ground state.", "The crystal's relaxation began in space group Fm-3m with 8 atoms in the primitive cell, and didn't keep that symmetry.", "The magnetic order is undecided, since the lowest states are too close to rank with confidence.", "Without a U, the gap in r²SCAN of a compound with moments on an open d shell can be several times too narrow."]}, "run_times": {"this_property": ["Our DFT code, r²SCAN single point with density of states (32 atoms, 108 k-points, 600-point k-mesh for the density of states, spin-polarised): 2.8 min on 16 vCPUs (AMD EPYC)."]}}